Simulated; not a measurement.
{"formula": "Ba6PS4", "space_group": "Cmcm", "property": "relaxed structure and formation energy", "method": {"name": "r²SCAN+rVV10", "program": "dft", "known_error": "On compounds with a large volume per atom in our tests, it missed measured formation enthalpies by 0.06 eV per atom and volumes by 1.7% on average. Its competing phases and elements may have used any of our builds. Put on one zero, their energies agreed within 0.13 meV per atom in nine of ten, but about one magnetic run in fifty ended in another state."}, "notes": ["A learned potential took the relaxation's first steps, and DFT finished it. No distortion of lower symmetry was looked for, except any that an order of spins or orbitals brings, so the crystal may be unstable against one.", "The hull is built from a list of measured and predicted phases of these elements, in the same method. Most of those were relaxed by a learned potential and then loosely by DFT, which in a few left the potential's cell as it was.", "The states at the Fermi level are averaged over about 0.1 eV.", "A label such as Ba1 counts that element's sites, in the structure's order.", "The formation energy is relative to bcc Ba, black P (measured enthalpies usually start from red P or else from white P, which lies higher) and orthorhombic S₈.", "Our list of phases has no other structure of this formula, so none was compared.", "r²SCAN+rVV10 can give a metal moments that are too large, or that the real one lacks, and can choose the wrong order."], "caution": "Some of these results are doubtful; see the notes after them.", "structure": {"cell": {"a": 4.518, "b": 14.787, "c": 22.697}, "sites": [["Ba", "4a", 0, 0, 0], ["Ba", "4c", 0, 0.1835, 0.25], ["Ba", "8f", 0, 0.2751, 0.5852], ["Ba", "8f", 0, 0.4499, 0.1678], ["P", "4c", 0, 0.842, 0.25], ["S", "8f", 0, 0.091, 0.1253], ["S", "8f", 0, 0.3615, 0.0424]], "relaxed_in": "r²SCAN+rVV10", "before_relaxation": {"source": "a calculated one from the Alexandria database", "space_group": "Cmcm", "cell": {"a": 4.542, "b": 14.974, "c": 22.968}, "sites": [["Ba", "4a", 0, 0, 0], ["Ba", "4c", 0, 0.1883, 0.25], ["Ba", "8f", 0, 0.2761, 0.5834], ["Ba", "8f", 0, 0.4499, 0.1663], ["P", "4c", 0, 0.8425, 0.25], ["S", "8f", 0, 0.0916, 0.1268], ["S", "8f", 0, 0.362, 0.0428]]}}, "values": {"formation_energy_eV_per_atom": -2.031, "energy_above_hull_meV_per_atom": 46, "cohesive_energy_eV_per_atom": 4.69, "band_gap_eV": 0.0, "states_at_fermi_level_per_eV_per_atom": 0.2, "unenhanced_sommerfeld_coefficient_mJ_per_K2_per_mol_of_atoms": 0.48, "density_g_per_cm3": 4.31, "volume_Å3_per_atom": 34.46, "magnetic_order": "ferromagnetic", "kind_of_order_is_decided_in_this_method": false, "net_moment_μB_per_formula_unit": 0.92, "dimensions_of_bonding": 3, "is_polar": false, "nearest_neighbours_Å": {"Ba–S": 3.13, "Ba–P": 3.26}, "neighbours": {"Ba1": "6 S (2 at 3.15 and 4 at 3.20 Å) [BaS₆ octahedron]", "Ba2": "2 S at 3.14 Å and 2 P at 3.26 Å [BaS₂P₂, with angles of 88, 108 and 128°]", "Ba3": "5 S (2 at 3.14, 1 at 3.16 and 2 at 3.18 Å) [BaS₅ square pyramid]", "Ba4": "3 S (1 at 3.13 and 2 at 3.22 Å) and 2 P at 3.34 Å [BaS₃P₂ square pyramid]", "P": "6 Ba (2 at 3.26 and 4 at 3.34 Å)", "S1 and S2": "6 Ba at 3.13 to 3.22 Å"}, "shortest_distances_of_other_pairs_Å": {"Ba–Ba": 3.73}, "lowest_mixture_of_other_formulas": [{"formula": "BaS", "space_group": "Fm-3m", "share_of_atoms": 0.636, "formation_energy_eV_per_atom": -2.448, "structure_is_from": "the Materials Project"}, {"formula": "Ba4P2S", "space_group": "I-42d", "share_of_atoms": 0.318, "formation_energy_eV_per_atom": -1.633, "structure_is_from": "our own calculations"}, {"formula": "Ba", "share_of_atoms": 0.045}], "energy_above_that_mixture_meV_per_atom": 46}, "notes_on_the_results": {"notes": ["Through its 0 to 2 P and 2 to 6 S, each Ba shares edges with 2 to 12 Ba, and corners with 6 to 16 Ba (Ba–S/P–Ba 88 to 180°).", "The relaxed crystal is itself among the listed phases, one from Alexandria.", "The magnetic order is undecided, since a rougher run with opposed spins, which are slight within the atomic spheres, ended near or below parallel spins and wasn't followed up.", "Its Fermi level lies about 0.3 eV above a gap of about 1.0 eV, with 2 electrons between them for every 22 atoms."]}, "run_times": {"relaxation_and_ground_state": ["The learned potential PET-MAD, first guess at the structure, which DFT may not use (22 atoms): 13 s on 4 vCPUs (AMD EPYC).", "r²SCAN+rVV10 single point, 12 runs: from 7 s (22 atoms, 15 k-points, spin-polarised) to 44 s (22 atoms, 225 k-points, spin-polarised) on 16 vCPUs (AMD EPYC), summing to 3.9 min.", "r²SCAN+rVV10 relaxation, 2 runs (22 atoms, 54 k-points, 6 steps): 26 s and 48 s (spin-polarised) on 16 vCPUs (AMD EPYC).", "r²SCAN+rVV10 single point with band energies, 2 runs (22 atoms, 225 k-points, spin-polarised): 54 s (bands at 12 k-points) and 89 s (bands at 86 k-points) on 16 vCPUs (AMD EPYC).", "Together these used 2.0 vCPU-hours."]}}